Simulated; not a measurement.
{"formula": "RaFeN3", "space_group": "Cmcm", "property": "band gap", "method": {"name": "HSE06, without phonons or spin–orbit coupling, but for the values that name the coupling", "program": "dft", "known_error": "In our tests on 44 magnetic insulators of 3d metals, HSE06 missed the measured gap, mostly an edge of absorption, by 0.7 eV on average, and was usually too wide."}, "notes": ["HSE06's band edges were sought on its k-mesh, at points where the ground state's bands lie at or near their edges, and where its own levels pointed to a narrower gap. So a place that symmetry doesn't fix is usually taken from those bands, and is only rough.", "HSE06 can open a false gap in a magnetic chalcogenide, pnictide or intermetallic compound of V, Cr, Fe, Co or Ni that is really a metal, or make a real gap far too wide: in one of our tests three times the measured one.", "That is with the moments along c, and is only an estimate, since a magnet's band edges may be other states in the two methods.", "Coordinates of k are in the reciprocal axes of the conventional cell.", "The remaining notes are on the crystal's structure and ground state.", "Nearly all the compounds of Ra from which the hull is built are copies of like elements' compounds, so a missing competing phase is likelier than usual.", "r²SCAN can choose the wrong magnetic order, or give one to a crystal that really has none."], "values": {"band_gap_eV": 1.8, "gap_type": "indirect", "valence_top_at": "near k = (0.17, 0.5, 0)", "conduction_bottom_at": "Γ", "least_direct_gap_eV": 1.84, "least_direct_gap_at": "zone-boundary point k = (0, 1, 0)", "band_gap_with_spin_orbit_eV": 1.8}, "structure": {"cell": {"a": 4.206, "b": 12.94, "c": 5.89}, "sites": [["Ra", "4c", 0, 0.377, 0.25], ["Fe", "4c", 0, 0.0834, 0.25], ["N", "4a", 0, 0, 0], ["N", "8g", 0.1466, 0.6724, 0.25]], "relaxed_in": "r²SCAN", "starting_structure": "a guess, made by putting other elements into another crystal's structure, with its cell estimated from like compounds, by learned potentials and a fit to DFT's volumes"}, "ground_state": {"method": "r²SCAN", "program": "dft", "energy_above_hull_meV_per_atom": 0, "band_gap_eV": 0.51, "band_gap_with_spin_orbit_eV": 0.51, "magnetic_order": "antiferromagnetic"}, "notes_on_the_results": {"notes": ["Spin–orbit coupling doesn't change the gap in r²SCAN on this structure, and so is taken not to change HSE06's."]}, "run_times": {"this_property": ["HSE06 single point with band energies (10 atoms, 48 k-points, bands at 1 k-point, spin-polarised): 46 s on 16 vCPUs (Intel Xeon)."]}}